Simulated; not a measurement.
{"defect": "a vacancy of N", "passivant": "F", "place": "6.2 Å into the GaN from interface 2, the N face, (000-1), of GaN under Al₂O₃", "stack": "Al₂O₃ on GaN(0001)", "series": ["the passivants of one N vacancy (at N64, a vacancy of N) in a stack of Al₂O₃ on GaN(0001), by the passivant", "F at the N vacancy of GaN in a stack of Al₂O₃ on GaN(0001), by its depth at interface 1, the Ga face, (0001), of GaN under Al₂O₃"], "model": "The clean cell has 285 atoms and is 11.5 × 11.5 Å in the plane. It repeats 13 Å of GaN and 11 Å of amorphous Al₂O₃, with no vacuum. The cell is a periodic stack of 13 Å of GaN(0001), at its own r²SCAN lattice in the plane, and 11 Å of amorphous Al₂O₃, of about 3.2 g/cm³. The channel's two faces have 14 Ga–O, 12 N–Al, 3 N–H and 1 Ga–H bonds. The film has just enough oxygen to close every shell. The learned potentials NEP89 and PET-MAD melted the film and cooled it over about 110 ps, with restraints that kept the faces' chosen bonds, the layers and a small dipole, and hindered its crystallising. It was chosen from several such quenches for a clean gap and a weak field in the channel, in r²SCAN. r²SCAN made and undid 24 defects in it, to let it settle, and relaxed its atoms and its period. A real interface has many local structures, and this is only one model. The disorder of so small a cell leaves a built-in field of about 0.9 V/nm in the film, in HSE06, which shifts its levels with depth. The Al₂O₃ has partly ordered, following the crystal, with its O in five planes, so it is no true glass, though its band edges are taken as the glass's.", "method": "Plane-wave PAW DFT in our DFT code, with waves that fade out about a cutoff of 510 eV and end at 561, the one k-point (¼, ¼, ¼) and 0.01 eV of Gaussian smearing. The meta-GGA r²SCAN and the screened hybrid HSE06 each relaxed all the atoms, at a fixed lattice. The learned potential PET-MAD, which knows no charge, relaxed 86 starts of the bare defect and 48 with the passivant, and proposed their forms. Rough neutral single points, and then the relaxed states' orbitals, suggested which charges could be stable with the Fermi level between about -0.2 and 3.5 eV on HSE06's scale below. No charge past ±4 was tried, nor past ±2 in a cell that differs from the clean one only by an O atom or an added H. r²SCAN relaxed the likeliest forms, and any that were built by rule, with the charge +3, +2, +1, 0, −1, −2, −3 or −4 when bare and +2, +1 or 0 with the passivant. In each charge that the bare defect or the passivated one held, it also relaxed any new form among the lowest two that another learned potential found from those forms and 32 or more distortions. For the bare and the passivated defect that search had two rounds, whose starts and forms are counted together, repeats included. The second had more and other distortions, and handed up to twice as many forms to r²SCAN. HSE06 relaxed the lowest of them, and further starts. Each charge's lowest state was then solved again with a free spin and a search for lower electronic states. A charge counts only if it stays at the defect, and its periodic images are removed by this study's own solution of Komsa and Pasquarello's model for layered dielectrics. The single points are only of the charges that HSE06 holds. So small a cell can't show a shallow level. A layer's band edges are calculated apart, in the same functional on a k-mesh, and lined up by the potential at its inner atoms. They are the bulk material's, and lack a thin layer's confinement, though a monolayer's are those of the lone sheet. A crystal's have r²SCAN's shift from spin–orbit coupling, which nothing else has, and a glass's lie in the tails of its bands. No energy has vibrations or temperature.", "known_errors": "Against 10 measured activation energies of H₂'s reaction with dangling bonds and of the H's loss, with zero-point terms, HSE06 was 0.35 eV off on average (16% of their size). That missed our marks, but beat predicting no change between like cases. The others' mean misses were: HISS 0.36 eV (17%), r²SCAN 0.39 eV (18%). At the Si and Ge of a channel, its barriers counted from H₂ in the gas were on average 0.33 eV too low (21%), and its energies to free an H atom 0.48 eV too high (18%). Some of the measured barriers count from H₂ dissolved in the oxide, which could move that first error by 0.1 eV (6%) either way. Those are all in Si, SiGe, SiC or SiO₂, and no other material's, passivant's or step's energy was checked. r²SCAN's anharmonic X–H stretches were on average 2.6% from 12 measured ones, some of them on free surfaces. That failed our check, as it did no better between like cases than predicting no change. Against 10 measured levels of dangling bonds at Si and SiC under SiO₂, HSE06 was 0.58 eV off on average (28% of the gap). That failed our check, as it did no better between like cases than predicting no change. On Si its +1/0 levels were on average 0.31 eV too low (28%), and its 0/−1 levels 0.13 eV too high (12%). On SiC those of a C adatom over a second-layer C, which may not be the measured centre, were 2.01 eV too high (62%). On the hollow site, which was tried afterwards, its +1/0 level was 0.43 eV too low (13%), and its 0/−1 level 0.92 eV too high (28%). Against 46 measured levels of main-group defects in bulk crystals, placed in the middle of such stacks' channels, HSE06 gave a value for 43, and was 0.13 eV off on average (7% of the gap). That missed our marks, but beat predicting no change between like cases. Against 24 measured levels of transition metals placed likewise, HSE06 was 0.18 eV off on average (13% of the gap). That passed our check. Against 9 measured levels in insulators, which are less surely assigned, HSE06 gave a value for 7, and was 0.54 eV off on average (8% of the insulator's calculated gap), mostly too low. That missed our marks, but beat predicting no change between like cases. Against 36 measured valence offsets at insulators, HSE06 was 0.73 eV off on average (36% of their size), mostly too low. That missed our marks, but beat predicting no change between like cases. HSE06's isotropic hyperfine couplings were a median of 22% from 9 measured ones. That missed our marks, but beat predicting no change between like cases. This stack's HSE06 barrier for holes from GaN into amorphous Al₂O₃, at its (0001) face, is 0.65 eV (60%) under the median of 5 laboratories' measurements, which span 1.4 eV. This stack's HSE06 barrier for holes from GaN into amorphous Al₂O₃, at its (000-1) face, is 0.56 eV (28%) under one laboratory's measurement. This stack's HSE06 barrier for electrons from GaN into amorphous Al₂O₃, at its (0001) face, is 0.40 eV (18%) under one laboratory's measurement. A 4×4 k-mesh moved r²SCAN's formation energies of seven defects by up to 0.03 eV (about 1%) in a stack on Si that is 12 Å wide, and a Si vacancy's by 0.18 eV (about 5%) in one of 11 Å. The search for forms had one round unless the method says two, and it can miss a lower one, above all in a glass. After one round, a harder search put some charge over 0.1 eV lower in r²SCAN in 18 of 70 random defects, by 0.55 eV on average (19% of those formation energies) and up to 1.3. After two, a third round did so in 8 of 50 others, by 0.47 eV on average (23% of those formation energies) and up to 1.0. A state with fewer than two unpaired electrons had our DFT code's light search for lower electronic states, and its standard one lowered none of 180 such states. In 139 defects, VASP's r²SCAN levels on the same structures differed by 0.02 eV on average (0.8% of the first layer's HSE06 gap). In 73 cases drawn at random, a wider search from another seed found a passivated form over 0.1 eV lower in r²SCAN for 21, by up to 3.44 eV (74% of its binding energy). In 69 cases, VASP's r²SCAN binding energy on the same structures differed by 0.03 eV on average (0.5%).", "notes": ["The lone interstitial: In HSE06's charge +1 it brings the new bonds N14–Ga59, Ga59–F286 and N74–F286. In HSE06's charge −1 it brings the new bonds Ga49–F286, Ga58–F286 and Ga59–F286."], "conventions": "Edges, levels and orbitals count from each functional's own valence edge of GaN, where that layer comes nearest to the bare defect, though a lone interstitial inside that layer counts from the edge at its own place. A built-in field makes that edge vary with depth, which moves any energy that changes the charge. A binding energy is what it takes to remove the passivant, and a reaction energy is negative where passivation gives energy off. An energy at an edge or at mid-gap has the Fermi level there in GaN, and each defect in its lowest held charge. Atoms keep their numbers in the clean stack, added ones follow those, and z runs across the layers. Each near atom is at its periodic image nearest the defect, so a bond may cross the cell's edge. An IAO charge is an atom's charge in our DFT code's intrinsic atomic orbitals.", "band_edges_eV": {"HSE06": {"GaN": {"valence": 0.0, "conduction": 3.21}, "amorphous Al₂O₃": {"valence": -1.5, "conduction": 3.94}}, "HISS": {"GaN": {"valence": 0.0, "conduction": 4.06}, "amorphous Al₂O₃": {"valence": -1.75, "conduction": 4.76}}, "TASK": {"GaN": {"valence": 0.0, "conduction": 3.11}, "amorphous Al₂O₃": {"valence": -1.33, "conduction": 4.78}}, "r²SCAN": {"GaN": {"valence": 0.0, "conduction": 2.36}, "amorphous Al₂O₃": {"valence": -1.21, "conduction": 3.16}}, "G₀W₀ from HSE06, in the bulk crystal, on HSE06's scale, with no like correction to the defect's levels": {"known_error": "G₀W₀'s edges aren't shown to be better than the hybrids'. It has no vertex terms or vibrations, its gap of Si is 1.41 eV, or 26% over the 1.12 measured at room temperature, and a start from r²SCAN made seven crystals' gaps 6 to 15% narrower.", "GaN": {"valence": -0.8, "conduction": 3.11}}}, "binding_energy_eV": {"against a free F atom": {"with both in charge +2": {"HSE06": 6.21, "HISS": 6.5, "r²SCAN": 6.46}, "with both in charge +1": {"HSE06": 3.71, "HISS": 3.94, "r²SCAN": 4.05}, "with both in charge 0": {"HSE06": 4.32, "HISS": 4.61, "r²SCAN": 4.55}, "at the valence edge": {"HSE06": 5.78, "HISS": 5.68, "r²SCAN": 6.29}, "at mid-gap": {"HSE06": 4.96, "HISS": 5.23, "r²SCAN": 5.11}, "at the conduction edge": {"HSE06": 4.22, "HISS": 4.16, "r²SCAN": 4.55}}, "against interstitial F, as found at one place 5.1 Å into the GaN": {"at the valence edge, where HSE06 gives that the charge +1": {"HSE06": 5.5, "r²SCAN": 6.33}, "at mid-gap, where HSE06 gives that the charge −1": {"HSE06": 4.68, "r²SCAN": 4.32}, "at the conduction edge, where HSE06 gives that the charge −1": {"HSE06": 2.33, "r²SCAN": 2.58}}}, "reaction_energy_at_mid-gap_eV": {"exchanging atoms with F₂ molecules": {"HSE06": -4.18, "HISS": -4.58, "r²SCAN": -4.26}, "from HF, giving off 1/2 H₂": {"HSE06": -1.28, "HISS": -1.54, "r²SCAN": -1.44}}, "effect on the gap of GaN": {"bare, it has a deep level in the gap; with the passivant, it has a deep level in the gap": ["HSE06", "HISS", "TASK", "r²SCAN"]}, "lowest_held_charges_as_the_Fermi_level_rises_through_that_gap": {"bare": {"HSE06": ["+3", "+1", "0", "−1"], "HISS": ["+3", "+1", "0", "−1"], "TASK": ["+1", "0", "−1"], "r²SCAN": ["+1", "0"]}, "passivated": {"HSE06": ["+2", "0"], "HISS": ["+2", "0"], "TASK": ["+2", "0"], "r²SCAN": ["+2", "0"]}}, "charge_transition_levels_eV": {"bare": {"+3/+2, which are never the lowest together in HSE06": {"HSE06": 0.43, "HISS": 0.81, "TASK": -0.08, "r²SCAN": -0.15}, "+3/+1": {"HSE06": 0.39, "HISS": 0.79, "TASK": -0.16, "r²SCAN": -0.16}, "+2/+1, which are never the lowest together in HSE06": {"HSE06": 0.35, "HISS": 0.76, "TASK": -0.24, "r²SCAN": -0.17}, "+1/0": {"HSE06": 3.01, "HISS": 3.52, "TASK": 2.57, "r²SCAN": 2.34}, "0/−1": {"HSE06": 3.11, "HISS": 3.61, "TASK": 2.66, "r²SCAN": 2.52}}, "passivated": {"+2/+1, which are never the lowest together in HSE06": {"HSE06": 2.85, "HISS": 3.32, "TASK": 2.67, "r²SCAN": 2.25}, "+2/0": {"HSE06": 2.63, "HISS": 3.08, "TASK": 2.33, "r²SCAN": 2.04}, "+1/0, which are never the lowest together in HSE06": {"HSE06": 2.4, "HISS": 2.84, "TASK": 1.99, "r²SCAN": 1.83}}}, "agreement_of_the_functionals": {"spread_of_the_binding_energy_at_mid-gap": "0.27 eV, or 5% of HSE06's binding energy", "all_give_the_reaction_with_the_elements_one_sign": true}, "bare_at_mid-gap_in_HSE06": [{"charge": "+1", "net_spin_moment_mu_B": 0, "atoms": [{"atom": "Ga82", "bonds_angstrom": {"N69": 1.93, "N97": 1.931, "N68": 1.933}, "bond_angles_degrees": [109.2, 109.9, 111.0], "iao_charge": 0.69, "iao_charge_in_the_clean_stack": 0.86}, {"atom": "Ga78", "bonds_angstrom": {"N73": 1.924, "N63": 1.93, "N93": 1.944}, "bond_angles_degrees": [110.1, 110.4, 111.5], "iao_charge": 0.7, "iao_charge_in_the_clean_stack": 0.85}, {"atom": "Ga79", "bonds_angstrom": {"N74": 1.924, "N65": 1.926, "N94": 1.929}, "bond_angles_degrees": [110.6, 110.8, 111.0], "iao_charge": 0.71, "iao_charge_in_the_clean_stack": 0.86}, {"atom": "Ga49", "bonds_angstrom": {"N37": 1.923, "N34": 1.924, "N33": 1.925}, "bond_angles_degrees": [110.9, 111.2, 111.5], "iao_charge": 0.71, "iao_charge_in_the_clean_stack": 0.86}], "distances_across_the_defect_angstrom": {"Ga82–Ga49": 3.17, "Ga82–Ga79": 3.21, "Ga82–Ga78": 3.23, "Ga79–Ga49": 3.23, "Ga78–Ga49": 3.24, "Ga78–Ga79": 3.24}, "largest_move_of_a_host_atom_angstrom": {"within 5 Å": 0.03, "beyond": 0.03}, "localised_orbitals": [{"eV": -0.25, "spin": "both", "filling": 1.0, "share_on_the_near_atoms": 0.75, "largest_shares": {"Ga82": 0.11, "Ga49": 0.1, "Ga78": 0.1, "Ga79": 0.1}}, {"eV": 3.48, "spin": "both", "filling": 0.0, "share_on_the_near_atoms": 0.59, "largest_shares": {"Ga78": 0.17, "Ga82": 0.08, "Ga49": 0.07, "Ga79": 0.04}}, {"eV": 3.62, "spin": "both", "filling": 0.0, "share_on_the_near_atoms": 0.68, "largest_shares": {"Ga49": 0.2, "Ga79": 0.1, "Ga82": 0.07, "N33": 0.06}}, {"eV": 3.72, "spin": "both", "filling": 0.0, "share_on_the_near_atoms": 0.74, "largest_shares": {"Ga79": 0.2, "Ga82": 0.13, "Ga78": 0.09, "Ga49": 0.05}}], "included_correction_for_periodic_images_eV": 0.11}], "passivated_in_HSE06": [{"charge": "+2", "net_spin_moment_mu_B": 0, "atoms": [{"atom": "F286", "bonds_angstrom": {"Ga82": 2.19}, "iao_charge": -0.44}], "new_bonds_angstrom": {"Ga82–F286": 2.19}, "largest_move_of_a_host_atom_angstrom": {"within 5 Å": 0.31, "beyond": 0.09}, "included_correction_for_periodic_images_eV": 0.43, "near_atoms_angstrom": {"F286": [0.8, 0.24, -0.57], "Ga78": [0.3, -1.79, 0.17], "Ga79": [-0.71, 1.7, 0.17], "N73": [-1.41, -2.05, -0.58], "N74": [-2.29, 1.0, -0.58], "N94": [-0.52, 1.51, 2.03], "N93": [0.35, -1.54, 2.05], "Ga109": [0.81, 0.25, 2.67], "Ga89": [-2.74, -0.78, 0.07], "Ga82": [2.8, 0.83, 0.11], "Ga49": [0.81, 0.25, -2.82], "N97": [2.56, 0.77, 1.98], "N63": [1.68, -2.82, -0.6], "N65": [-0.08, 3.31, -0.57], "N34": [-0.52, 1.54, -3.14], "N33": [0.36, -1.55, -3.17], "Ga58": [-1.42, -2.05, -2.55]}}, {"charge": "+1", "net_spin_moment_mu_B": 1, "atoms": [{"atom": "F286", "bonds_angstrom": {"Ga49": 2.026, "Ga82": 2.05, "Ga79": 2.076}, "bond_angles_degrees": [117.2, 120.0, 121.3], "iao_charge": -0.42}, {"atom": "Ga78", "bonds_angstrom": {"N73": 1.946, "N63": 1.955, "N93": 1.965}, "bond_angles_degrees": [109.4, 112.0, 113.0], "iao_charge": 0.63, "iao_charge_in_the_clean_stack": 0.85}], "new_bonds_angstrom": {"Ga49–F286": 2.03, "Ga79–F286": 2.08, "Ga82–F286": 2.05}, "largest_move_of_a_host_atom_angstrom": {"within 5 Å": 0.28, "beyond": 0.05}, "hirshfeld_spins": {"Ga78": 0.34, "F286": 0.09, "N93": 0.07, "N63": 0.06}, "hyperfine_couplings_MHz": [{"atom": "Ga78", "isotope": "Ga-69", "isotropic": 1901.7, "principal_values": [1813.8, 1815.0, 2076.2]}, {"atom": "F286", "isotope": "F-19", "isotropic": 1491.5, "principal_values": [1399.2, 1401.7, 1673.5]}, {"atom": "Ga79", "isotope": "Ga-69", "isotropic": 56.2, "principal_values": [46.3, 47.3, 75.1]}, {"atom": "N93", "isotope": "N-14", "isotropic": 33.4, "principal_values": [29.9, 30.2, 40.2]}], "localised_orbitals": [{"eV": 1.89, "spin": "up", "filling": 1.0, "share_on_the_near_atoms": 0.62, "largest_shares": {"Ga78": 0.31, "F286": 0.13, "N93": 0.08, "N63": 0.07}}, {"eV": 3.27, "spin": "down", "filling": 0.0, "share_on_the_near_atoms": 0.5, "largest_shares": {"Ga78": 0.17, "F286": 0.1, "N93": 0.04, "Ga79": 0.04}}], "included_correction_for_periodic_images_eV": 0.11}, {"charge": "0", "net_spin_moment_mu_B": 0, "atoms": [{"atom": "F286", "bonds_angstrom": {"Ga78": 1.883, "Ga79": 1.891}, "bond_angles_degrees": [158.7], "iao_charge": -0.46}], "new_bonds_angstrom": {"Ga49–Ga82": 2.66, "Ga78–F286": 1.88, "Ga79–F286": 1.89}, "largest_move_of_a_host_atom_angstrom": {"within 5 Å": 0.36, "beyond": 0.09}, "localised_orbitals": [{"eV": 1.29, "spin": "both", "filling": 1.0, "share_on_the_near_atoms": 0.64, "largest_shares": {"Ga49": 0.22, "Ga82": 0.21, "N37": 0.09, "F286": 0.09}}], "included_correction_for_periodic_images_eV": 0.0}], "higher_forms_with_the_passivant": {"charge +1": {"r²SCAN": [{"eV_higher": 0.03, "net_spin_moment_mu_B": 1, "new_bonds_angstrom": {"Ga49–F286": 2.03, "Ga78–F286": 2.07, "Ga82–F286": 2.05}}, {"eV_higher": 0.06, "net_spin_moment_mu_B": 1, "new_bonds_angstrom": {"Ga49–F286": 2.04, "Ga78–F286": 2.05, "Ga79–F286": 2.06}}]}, "charge 0": {"r²SCAN": [{"eV_higher": 0.08, "net_spin_moment_mu_B": 0, "new_bonds_angstrom": {"Ga49–F286": 1.91, "Ga78–Ga79": 2.77, "Ga82–F286": 1.94}}, {"eV_higher": 0.13, "net_spin_moment_mu_B": 0, "new_bonds_angstrom": {"Ga49–F286": 1.91, "Ga78–Ga82": 2.74, "Ga79–F286": 1.95}}]}}, "run_times": ["r²SCAN relaxation in our DFT code, 46 runs (284 to 286 atoms): 92 to 878 s each on 16 vCPUs (AMD EPYC, AMD EPYC 9755, Intel Xeon, Intel Xeon 6975P-C).", "search of the defect's forms with the learned potential PET-MAD, 6 runs (284 to 286 atoms): 200 to 441 s each on 16 vCPUs (AMD EPYC, Intel Xeon).", "r²SCAN single point with a search for lower states in our DFT code, 9 runs (284 to 286 atoms): 141 to 674 s each on 16 vCPUs (AMD EPYC, Intel Xeon).", "r²SCAN rough single points on the proposed forms in our DFT code, 11 runs (284 to 286 atoms): 118 to 385 s each on 16 vCPUs (AMD EPYC 9755, Intel Xeon, Intel Xeon 6975P-C).", "relaxations with a learned potential, and not DFT, 22 runs (284 to 286 atoms): 4 to 19 s each on one shared H100.", "HSE06 relaxation in our DFT code (285 atoms): 342 s on 16 vCPUs (AMD EPYC).", "HSE06 single point with a search for lower states in our DFT code (285 atoms): 611 s on 32 vCPUs (AMD EPYC).", "HSE06 relaxation in our DFT code, 13 runs (284 to 286 atoms): 16 to 70 s each on one H100.", "HSE06 single point with a search for lower states in our DFT code, 11 runs (284 to 286 atoms): 39 to 56 s each on one H100.", "HISS single point with a search for lower states in our DFT code, 8 runs (284 to 285 atoms): 54 to 72 s each on one H100.", "HISS single point with a search for lower states in our DFT code (285 atoms): 607 s on 32 vCPUs (AMD EPYC).", "TASK single point with a search for lower states in our DFT code, 8 runs (284 to 285 atoms): 13 to 30 s each on one H100.", "TASK single point with a search for lower states in our DFT code (285 atoms): 132 s on 16 vCPUs (AMD EPYC).", "r²SCAN relaxation in our DFT code, 23 runs (285 to 286 atoms): 11 to 38 s each on one H100.", "r²SCAN single point with a search for lower states in our DFT code, 3 runs (285 atoms): 13 to 23 s each on one H100."]}